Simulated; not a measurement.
{"formula": "Y3ReB7", "space_group": "Cmcm", "property": "orbital make-up of the electronic states", "method": {"name": "r²SCAN, with Löwdin's projections of the states", "program": "our DFT code", "known_error": "In our tests on 61 crystals, our DFT code and VASP agreed within 0.05 eV on a centre and 1 point on a share nine times in ten, but another choice of orbitals often changes a share by 10 to 60% of itself, and typically moves a centre by 0.1 eV, or by 0.3 for an early metal's d and 0.7 for a metal's p."}, "notes": ["Our DFT code projects the states on free atoms' orbitals, made orthogonal by Löwdin's method, and our own script averages over energy, so counts and shares are approximate.", "A shell's centre is the mean energy of the middle 80% of its filled states, over all its element's atoms, and its marks are the means around their 10% and 90% points. Its count includes its share of the bonds, so a formally empty shell has one too.", "Energies are from the Fermi level, and states are counted down to −12 eV, or −17 for Y 4d and B 2p. A shell may have gaps between its marks, so its centre is a mean and needn't be a level. Weight in a distant band can pull a mark far out, and the centre too.", "Densities of states are of both spins, and are converged to about 5%, except beside narrow peaks and in dips. Those at the Fermi level are averaged over about 0.1 eV, so beside a steep edge they take in its tail.", "The rest of the states lies in shells that aren't named, such as most elements' outer s, or in no orbital, as between the atoms. Most metals' empty p shells aren't projected on, so their neighbours' counts and shares take in part of that weight.", "The d shell of Y is wide enough to take in part of the neighbours' states, so its weight in the filled states and at the Fermi level can be too high.", "These states are calculated without spin–orbit coupling, which would split Re 5d."], "caution": "The crystal's structure or ground state is in some doubt; see the notes after the results.", "structure": {"cell": {"a": 3.542, "b": 15.811, "c": 9.354}, "sites": [["Y", "4c", 0, 0.2413, 0.25], ["Y", "8f", 0, 0.1047, 0.5599], ["Re", "4c", 0, 0.0532, 0.25], ["B", "4c", 0, 0.4578, 0.25], ["B", "8f", 0, 0.2729, 0.5344], ["B", "8f", 0, 0.3686, 0.651], ["B", "8f", 0, 0.4792, 0.5962]], "relaxed_in": "r²SCAN", "starting_structure": "a measured one from the Crystallography Open Database"}, "values": {"filled_shells": {"Y 4d": {"electrons_per_atom": 2.0, "centre_eV": -2.97, "lower_mark_eV": -8.3, "upper_mark_eV": -0.4}, "Re 5d": {"electrons_per_atom": 5.7, "centre_eV": -2.85, "lower_mark_eV": -7.2, "upper_mark_eV": -0.3}, "B 2p": {"electrons_per_atom": 2.5, "centre_eV": -3.67, "lower_mark_eV": -8.2, "upper_mark_eV": -1.2}}, "states_at_the_fermi_level_per_eV_per_atom": 0.3, "mean_states_per_eV_per_atom_in_ranges_from_the_fermi_level": {"−1.5 to 0 eV": 0.37, "−0.3 to 0 eV": 0.47, "0 to 0.3 eV": 0.17, "0 to 1.5 eV": 0.16}, "shares_at_the_fermi_level_percent": {"Re 5d": 34, "Y 4d": 34, "B 2p": 27, "the rest": 6}, "states_at_the_fermi_level_per_eV_per_atom_of_its_element": {"Y 4d": 0.37, "Re 5d": 1.1, "B 2p": 0.13}}, "ground_state": {"method": "r²SCAN", "program": "our DFT code", "energy_above_hull_meV_per_atom": 0, "magnetic_order": "none"}, "notes_on_the_results": {"notes": ["Within 1.5 eV of the Fermi level the density of states, per eV and atom and averaged over about 0.1 eV, is highest (0.53) at −0.20 eV. It stays above half of that from −0.58 to +0.03 eV. Within 1.5 eV of the Fermi level it is lowest (0.079) at +0.55 eV.", "The remaining notes are on the crystal's structure and ground state.", "Learned potentials relaxed some other structures of this formula and put them higher, and DFT didn't calculate them, so one may still be lower."]}, "run_times": {"this_property": ["Our DFT code, r²SCAN single point with density of states (22 atoms, 400 k-points, 2,527-point k-mesh for the density of states): 68 s on 16 vCPUs (AMD EPYC)."]}}